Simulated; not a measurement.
{"formula": "CsRbZnF5", "space_group": "Pmmm", "property": "refractive index and optical absorption", "method": {"name": "r²SCAN by independent particles, moved to HSE06's gap, without excitons, local fields, phonons or spin–orbit coupling", "program": "dft", "known_error": "We have no test on magnets, and in our tests on 54 other crystals with direct gaps over 1.2 eV, it missed the refractive index measured below the gap by 3% on average."}, "notes": ["The onsets share the error of HSE06's gap. We have no test on such magnets, and in our tests on 44 magnetic insulators of 3d metals HSE06 missed the measured gap by 0.7 eV on average.", "The remaining notes are on the crystal's structure and ground state.", "By the formula's charges, its anions' p bands have holes, which r²SCAN tends to spread too far. A real crystal would probably trap those, on single anions or between two, and so have a wider gap.", "r²SCAN can choose the wrong magnetic order, or give one to a crystal that really has none."], "caution": "Some of these results are doubtful; see the notes after them.", "structure": {"cell": {"a": 4.145, "b": 5.946, "c": 6.409}, "sites": [["Cs", "1a", 0, 0, 0], ["Rb", "1g", 0, 0.5, 0.5], ["Zn", "1d", 0.5, 0, 0.5], ["F", "1c", 0, 0, 0.5], ["F", "4v", 0.5, 0.2245, 0.2937]], "relaxed_in": "r²SCAN", "starting_structure": "a guess, made by putting other elements into another crystal's structure, and relaxing or resizing it with learned potentials"}, "values": {"refractive_index_at_long_wavelengths": 1.58, "electronic_permittivity": 2.5, "refractive_index_at_589_nm": 1.71, "refractive_index_at_589_nm_by_polarisation": {"along a": 1.43, "along b": 1.88, "along c": 1.8}, "birefringence_at_long_wavelengths": 0.249, "birefringence_at_589_nm": 0.446, "abbe_number": null, "onset_of_direct_absorption_at_1_per_μm_eV": 2.43, "onset_above_band_gap_eV": 0.77, "onset_of_direct_absorption_at_10_per_μm_eV": 2.51, "direct_absorption_at_589_nm_per_μm": 0.013, "efficiency_of_an_ideal_solar_cell_0.5_μm_thick_by_direct_absorption_percent": 8.9}, "ground_state": {"method": "r²SCAN", "program": "dft", "energy_above_hull_meV_per_atom": 0, "magnetic_order": "antiferromagnetic"}, "notes_on_the_results": {"notes": ["Every transition is moved up by 1.38 eV, which makes the least direct gap 1.66 eV, as in HSE06. That is also its band gap.", "The transition across r²SCAN's least direct gap is forbidden or nearly so: its Kane energy 2|p|²/m is under 0.01 eV. No transition at that point up to 3.0 eV higher has a mean Kane energy of 1 eV.", "Direct absorption that is under 1 per μm, but can still matter in a thick piece, begins at the least direct gap of 1.66 eV.", "Some polarisation reaches 1 per μm at 2.42 eV, and at 3.12 eV all of them do, a spread of 0.70 eV. By axis, it is first reached at 3.12 eV along a, 2.42 eV along b and 2.45 eV along c.", "Up to 9 eV, the mean ε₂, smoothed by 0.1 eV, has peaks of 1.2 at 2.6 eV, 1.7 at 3.1 eV and 6.8 at 4.4 eV.", "Light of 589 nm lies above the direct gap, so the index there is the real part of a complex one, which we haven't tested and which can change fast with the wavelength. The mean index rises by 0.2297 from 656 to 486 nm, for an Abbe number of 3.1, which doesn't count, since the crystal absorbs at or near those wavelengths.", "Sunlight (AM1.5G) offers 23.8 mA/cm² above the band gap of 1.66 eV, of which a film 500 nm thick on a mirror, with no reflection at its front, absorbs 7.3. With only the radiative loss of a perfect absorber with that gap, a film's efficiency would be 8.9%. That is as uncertain as the absorption near the edge.", "The shift exceeds the gap that it corrects, so the strength of the absorption near the edge is uncertain. Where that absorption is strong, the index is uncertain too, even at long wavelengths. In a magnet one shift for all transitions is crude, and those within an ion's own shell, which colour many such crystals, are missing."]}, "run_times": {"this_property": ["HSE06 single point with band energies (16 atoms, 3×3×3 k-mesh, bands at 4 k-points, spin-polarised): 45 s on 16 vCPUs (Intel Xeon).", "r²SCAN single point with independent-particle optics (16 atoms, 288 k-points, 144-point k-mesh for the optics, 127 bands, k·p interpolation between the k-points, spin-polarised): 2.0 min on 16 vCPUs (Intel Xeon).", "r²SCAN single point with independent-particle optics (16 atoms, 288 k-points, 1 k-point for the optics, 20 empty bands, spin-polarised): 37 s on 16 vCPUs (Intel Xeon).", "Together these used 55 vCPU-minutes."]}}